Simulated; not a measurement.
{"formula": "C4H10N2S", "space_group": "P2_1/c", "property": "electric field gradients and quadrupole couplings", "method": {"name": "r²SCAN+rVV10", "program": "dft", "known_error": "In our tests on 74 crystals, 83 quadrupole couplings of various elements lay typically 10% from the measured ones, and within 25% four times in five, though small ones can be far off."}, "notes": ["The gradients are for atoms at rest. Vzz is the tensor's principal value of largest size. A coupling is the size of eQVzz/h, for the isotope's tabulated quadrupole moment Q (Stone, IAEA, INDC(NDS)-0833, 2021). A site's number counts its element's sites in the structure's order.", "Our tests had no ²H, and no ¹⁴N in a molecule. Where water or a CH₃, NH₃ or NH₄ group turns, a measured coupling is an average, and can be far smaller.", "The remaining notes are on the crystal's structure and ground state.", "In a crystal of molecules, the gap in r²SCAN+rVV10 was typically 35 to 45% narrower than by G₀W₀ in our tests."], "structure": {"cell": {"a": 4.841, "b": 11.53, "c": 11.12, "beta": 105.22}, "sites": [["C", "4e", 0.0071, 0.1364, 0.3275], ["C", "4e", 0.0761, 0.0939, 0.1161], ["C", "4e", 0.3164, 0.243, 0.7379], ["C", "4e", 0.3844, 0.6253, 0.8631], ["H", "4e", 0.0284, 0.644, 0.467], ["H", "4e", 0.0666, 0.5241, 0.3733], ["H", "4e", 0.0958, 0.7122, 0.1443], ["H", "4e", 0.1532, 0.5696, 0.2074], ["H", "4e", 0.1651, 0.1032, 0.4095], ["H", "4e", 0.1996, 0.6257, 0.7818], ["H", "4e", 0.272, 0.0547, 0.1029], ["H", "4e", 0.3121, 0.6353, 0.9476], ["H", "4e", 0.3642, 0.2317, 0.0604], ["H", "4e", 0.492, 0.5415, 0.8654], ["N", "4e", 0.1383, 0.1657, 0.2278], ["N", "4e", 0.4248, 0.2209, 0.6405], ["S", "4e", 0.4058, 0.1578, 0.8672]], "relaxed_in": "r²SCAN+rVV10", "starting_structure": "a measured one from the Crystallography Open Database"}, "values": {"sites": {"C1": {"Vzz_1e21_V_per_m2": 3.34, "asymmetry": 0.18}, "C2": {"Vzz_1e21_V_per_m2": 3.4, "asymmetry": 0.17}, "C3": {"Vzz_1e21_V_per_m2": 2.08, "asymmetry": 0.55}, "C4": {"Vzz_1e21_V_per_m2": 3.06, "asymmetry": 0.17}, "H1": {"Vzz_1e21_V_per_m2": 2.64, "asymmetry": 0.07, "isotope": "2H", "quadrupole_coupling_size_MHz": 0.182, "highest_NQR_line_MHz": 0.14}, "H2": {"Vzz_1e21_V_per_m2": 2.68, "asymmetry": 0.1, "isotope": "2H", "quadrupole_coupling_size_MHz": 0.185, "highest_NQR_line_MHz": 0.143}, "H3": {"Vzz_1e21_V_per_m2": 2.66, "asymmetry": 0.08, "isotope": "2H", "quadrupole_coupling_size_MHz": 0.184, "highest_NQR_line_MHz": 0.142}, "H4": {"Vzz_1e21_V_per_m2": 2.73, "asymmetry": 0.1, "isotope": "2H", "quadrupole_coupling_size_MHz": 0.188, "highest_NQR_line_MHz": 0.146}, "H5": {"Vzz_1e21_V_per_m2": 2.74, "asymmetry": 0.07, "isotope": "2H", "quadrupole_coupling_size_MHz": 0.189, "highest_NQR_line_MHz": 0.146}, "H6": {"Vzz_1e21_V_per_m2": 2.68, "asymmetry": 0.08, "isotope": "2H", "quadrupole_coupling_size_MHz": 0.185, "highest_NQR_line_MHz": 0.143}, "H7": {"Vzz_1e21_V_per_m2": 2.65, "asymmetry": 0.08, "isotope": "2H", "quadrupole_coupling_size_MHz": 0.183, "highest_NQR_line_MHz": 0.141}, "H8": {"Vzz_1e21_V_per_m2": 2.75, "asymmetry": 0.07, "isotope": "2H", "quadrupole_coupling_size_MHz": 0.19, "highest_NQR_line_MHz": 0.146}, "H9": {"Vzz_1e21_V_per_m2": 3.17, "asymmetry": 0.21, "isotope": "2H", "quadrupole_coupling_size_MHz": 0.219, "highest_NQR_line_MHz": 0.176}, "H10": {"Vzz_1e21_V_per_m2": 2.73, "asymmetry": 0.08, "isotope": "2H", "quadrupole_coupling_size_MHz": 0.189, "highest_NQR_line_MHz": 0.145}, "N1": {"Vzz_1e21_V_per_m2": -9.64, "asymmetry": 0.01, "Vzz_axis": "at 90° to its shortest bond (to C)", "isotope": "14N", "quadrupole_coupling_size_MHz": 4.76, "highest_NQR_line_MHz": 3.58}, "N2": {"Vzz_1e21_V_per_m2": -8.34, "asymmetry": 0.32, "Vzz_axis": "at 89° to the line to its nearest atom, an H", "isotope": "14N", "quadrupole_coupling_size_MHz": 4.12, "highest_NQR_line_MHz": 3.42}, "S": {"Vzz_1e21_V_per_m2": 21.6, "asymmetry": 0.61, "isotope": "33S", "quadrupole_coupling_size_MHz": 36.3, "highest_NQR_line_MHz": 19.2}}}, "ground_state": {"method": "r²SCAN+rVV10", "program": "dft", "energy_above_hull_meV_per_atom": 131, "magnetic_order": "none"}, "notes_on_the_results": {"notes": ["By Löwdin's projections, N1's p orbital along the axis of Vzz holds 1.59 electrons, and the two across it 1.16 each on average; N2's p orbital along the axis of Vzz holds 1.63 electrons, and the two across it 1.22 each on average. These counts move charge from anions to cations, so they compare only between sites with like neighbours, and to about 0.03 electron. In our tests such counts followed large changes of a gradient, but not always those of about 10%."]}, "run_times": {"this_property": ["r²SCAN+rVV10 single point with electric field gradients (68 atoms, 72 k-points): 20 s on 16 vCPUs (Intel Xeon).", "r²SCAN+rVV10 single point (68 atoms, 72 k-points): 27 s on 16 vCPUs (AMD EPYC).", "Together these used 13 vCPU-minutes."]}}